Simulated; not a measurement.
{"formula": "La5PdSn2", "space_group": "Pbam", "property": "orbital make-up of the electronic states", "method": {"name": "r²SCAN, with Löwdin's projections of the states", "program": "our DFT code", "known_error": "In our tests on 61 crystals, our DFT code and VASP agreed within 0.05 eV on a centre and 1 point on a share nine times in ten, but another choice of orbitals often changes a share by 10 to 60% of itself, and typically moves a centre by 0.1 eV, or by 0.3 for an early metal's d and 0.7 for a metal's p."}, "notes": ["Our DFT code projects the states on free atoms' orbitals, made orthogonal by Löwdin's method, and our own script averages over energy, so counts and shares are approximate.", "A shell's centre is the mean energy of the middle 80% of its filled states, over all its element's atoms, and its marks are the means around their 10% and 90% points. Its count includes its share of the bonds, so a formally empty shell has one too.", "Energies are from the Fermi level, and states are counted down to −12 eV, or −17 for La 5d, Sn 5s and Sn 5p. A shell may have gaps between its marks, so its centre is a mean and needn't be a level. Weight in a distant band can pull a mark far out, and the centre too.", "Densities of states are of both spins, and are converged to about 5%, except beside narrow peaks and in dips. Those at the Fermi level are averaged over about 0.1 eV, so beside a steep edge they take in its tail.", "The rest of the states lies in shells that aren't named, such as most elements' outer s, or in no orbital, as between the atoms. Most metals' empty p shells aren't projected on, so their neighbours' counts and shares take in part of that weight.", "The d shell of La is wide enough to take in part of the neighbours' states, so its weight in the filled states and at the Fermi level can be too high.", "The f shell of La is empty in the free atom, so its count is mixed in from other states, and its weight in the filled states and at the Fermi level depends much on the projection.", "These states are calculated without spin–orbit coupling, which would split Sn 5p."], "values": {"filled_shells": {"La 5d": {"electrons_per_atom": 2.1, "centre_eV": -1.46, "lower_mark_eV": -4.5, "upper_mark_eV": -0.2}, "La 4f": {"electrons_per_atom": 0.1, "centre_eV": -1.33, "lower_mark_eV": -3.9, "upper_mark_eV": -0.1}, "Pd 4d": {"electrons_per_atom": 9.1, "centre_eV": -3.59, "lower_mark_eV": -3.8, "upper_mark_eV": -3.3}, "Sn 5s": {"electrons_per_atom": 1.4, "centre_eV": -6.93, "lower_mark_eV": -7.3, "upper_mark_eV": -6.2}, "Sn 5p": {"electrons_per_atom": 3.0, "centre_eV": -1.56, "lower_mark_eV": -2.5, "upper_mark_eV": -0.8}}, "states_at_the_fermi_level_per_eV_per_atom": 0.75, "mean_states_per_eV_per_atom_in_ranges_from_the_fermi_level": {"−1.5 to 0 eV": 0.89, "−0.3 to 0 eV": 1.18, "0 to 0.3 eV": 0.69, "0 to 1.5 eV": 1.18}, "shares_at_the_fermi_level_percent": {"La 5d": 72, "Sn 5p": 6, "La 4f": 6, "Pd 4d": 2, "the rest": 14}, "states_at_the_fermi_level_per_eV_per_atom_of_its_element": {"La 5d": 0.87, "La 4f": 0.071, "Pd 4d": 0.12, "Sn 5s": 0.006, "Sn 5p": 0.19}}, "structure": {"cell": {"a": 8.306, "b": 13.043, "c": 4.807}, "sites": [["La", "2a", 0, 0, 0], ["La", "4g", 0.1529, 0.2861, 0], ["La", "4h", 0.1823, 0.5647, 0.5], ["Pd", "2c", 0, 0.5, 0], ["Sn", "4h", 0.0704, 0.8299, 0.5]], "relaxed_in": "r²SCAN", "starting_structure": "a calculated one from the Alexandria database"}, "ground_state": {"method": "r²SCAN", "program": "our DFT code", "energy_above_hull_meV_per_atom": 0, "magnetic_order": "none"}, "notes_on_the_results": {"notes": ["Within 1.5 eV of the Fermi level the density of states, per eV and atom and averaged over about 0.1 eV, is highest (1.85) at the upper end of that range. Within 1.5 eV of the Fermi level it is lowest (0.43) at −0.40 eV."]}, "run_times": {"this_property": ["Our DFT code, r²SCAN single point with density of states (16 atoms, 120 k-points, 560-point k-mesh for the density of states): 79 s on 16 vCPUs (AMD EPYC)."]}}